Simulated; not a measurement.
{"conductor": "Al3Sc (L12)", "boundary": "Σ11 (113)[1-10] symmetric tilt boundary", "disorientation_deg": 50.5, "guest": "Ru in place of Al", "series": ["The resistance that guests add to the Σ11 (113)[1-10] symmetric tilt boundary of Al3Sc (L12)", "The resistance that Ru adds to conductors' grain boundaries"], "method": "Landauer transmission at zero bias between two semi-infinite perfect crystals, from plane-wave PAW DFT in our DFT code, in r²SCAN, PBEsol and LAK (the meta-GGA of Lebeda, Aschebrock and Kümmel), all on one structure. The junction's potential comes from a slab of 156 atoms, with about 15 Å or more of each crystal, k-points that span 38 Å or more, a Gaussian smearing of 0.1 eV and no search for lower electronic states. Each crystal's potential comes from a bulk run of its own. The plane waves fade out smoothly around 450 eV in r²SCAN, 360 eV in PBEsol and 570 eV in LAK. The conductance per area, G, is averaged over the electrons' energies at 300 K, with the atoms at rest, and is summed over 623 inequivalent k-points in r²SCAN, which the program refined. With G₁ and G₂ the perfect crystals' ballistic conductances, the specific resistance is 1/G − (1/G₁ + 1/G₂)/2, a formula that takes the arriving electrons' directions to be randomised. 1 fΩ m² is 10⁻¹⁵ Ω m². Those sizes and methods are of the cell with 1.81 guests per nm². The clean boundary has the same cutoffs, in its own repeat.", "structure_found_by": "The clean boundary is flat, ordered and at 0 K. 1,468 trials on interatomic potentials, ranked by the learned potential PET-MAD, proposed its forms, at the crystal's own composition. r²SCAN relaxed the best in a periodic bicrystal, whose boundaries are about 14 Å apart, and this is the lowest that ended soundly, or the simplest that ties with it. It was then set between two perfect crystals at r²SCAN's lattice, which were held at the offset of that bicrystal's grains, and r²SCAN relaxed the 19 Å between them again, in a slab with about 7 Å or more of each. At 0.9 guests per nm², a learned potential proposed the guest's sites, r²SCAN relaxed 6 of them, and the lowest sound one was taken. Each denser cell starts from that site in a smaller repeat, with no new search, so it needn't be the lowest form at its coverage, and whether it would form wasn't calculated. Every cell was relaxed as a bicrystal with guests at one of its two boundaries, whose grains could part and slide, and then between perfect crystals as the clean one was. The guests are an ordered array, and not a random one. The dilute guest had no moment over 0.1 μB, so no cell has spin.", "tests": "On 15 ordered grain boundaries in 11 conductors, 25 Å of each crystal in the slab changed the resistance by at most 0.5%. Relaxing a region about 10 Å thicker around each of those boundaries changed its resistance by at most 2%. As a second code, SIESTA with TBtrans repeated 200 of our smaller ordered boundaries in PBEsol, on the same structures and by the same formula. Of those, 95 had a guest, and 183 were drawn at random. It gave no result on 2 more. Our DFT code's whole resistance differed from SIESTA's by a median 1.3%, and by at most 20%. In seven null tests, in which the guest was the host's own atom in a shaken supercell, the resistance came within 1.5% of the clean boundary's, and our margin for a real change is twice that. Without the refined run, what the guests add in the main method moved by a median 0.2% of the clean boundary's resistance, and by at most 3%, in 51 cells of 19 cases. A null test at copper's coherent twin was then 3.6% off, so without that run the margin is 7% at a boundary that reflects under a tenth.", "lab_check": "We found no usable measurement of what a known amount of an impurity adds to a boundary's resistance. On elemental metals' clean boundaries this method missed its lab check, as in earlier studies, since real polycrystals resisted up to several times as much.", "the_dilute_site": {"about": "In r²SCAN, PBEsol and RPBE, on r²SCAN's structures, scaled to each method's lattice, at a fixed length and at 0 K. A negative energy favours the boundary over the guest's lowest such site in the bulk. In 20 tests, twice the area moved such an energy by about 0.04 eV on average (3 to 6% of the mean size), and by 0.2 eV at most. The lab check above isn't of these energies.", "sort": "in place of Al", "distance_from_the_boundary's_plane_A": 0.0, "segregation_energy_eV": {"r²SCAN": 0.08, "PBEsol": 0.15, "RPBE": 0.17}}, "by_coverage": [{"guests_per_nm2": 0.9, "guests'_spacing_along_their_rows_and_between_those_A": [10.0, 11.1], "doubts": ["Some of these results are doubtful; see the notes after them."], "results": {"r²SCAN": {"specific_resistance_fOhm_m2": 1.72, "conductance_per_fOhm_m2": 0.2881, "perfect_crystal's_ballistic_conductance_per_fOhm_m2": 0.572, "percent_of_channels_reflected": 49.6, "program's_estimate_of_the_k_sum's_error_in_the_conductance_percent": 0.7}, "PBEsol": {"specific_resistance_fOhm_m2": 1.71, "conductance_per_fOhm_m2": 0.2896, "perfect_crystal's_ballistic_conductance_per_fOhm_m2": 0.574, "percent_of_channels_reflected": 49.6, "program's_estimate_of_the_k_sum's_error_in_the_conductance_percent": 0.7}, "LAK": {"specific_resistance_fOhm_m2": 1.74, "conductance_per_fOhm_m2": 0.2868, "perfect_crystal's_ballistic_conductance_per_fOhm_m2": 0.571, "percent_of_channels_reflected": 49.8, "program's_estimate_of_the_k_sum's_error_in_the_conductance_percent": 0.7}}, "clean_boundary's_specific_resistance_fOhm_m2": {"r²SCAN": 1.74, "PBEsol": 1.71, "LAK": 1.78}, "added_resistance_fOhm_m2": {"r²SCAN": -0.02, "PBEsol": 0.0, "LAK": -0.04}, "added_as_percent_of_the_clean": {"r²SCAN": -1, "PBEsol": 0, "LAK": -2}, "agreement": "The change is within our margin of 3% in every method.", "in_r²SCAN": {"guest's_neighbours_within_1.25_times_its_shortest_bonds_A": {"Al": [2.68, 2.68, 2.68, 2.68, 2.86, 2.86, 2.86, 2.86], "Sc": [2.9, 2.91, 3.22, 3.22]}, "widening_over_the_clean_boundary_A": -0.02, "grains'_slide_from_the_start_A": 0.0, "largest_change_in_a_distance_under_3.5_A_from_the_start_A": 0.01, "guest's_Bader_charge_e": -2.55}, "notes_on_the_results": {"doubts": ["In r²SCAN and PBEsol and LAK this cell or the clean one lacks the second, refined self-consistent run, so their difference is less sure."]}}, {"guests_per_nm2": 1.81, "guests'_spacing_along_their_rows_and_between_those_A": [5.8, 9.6], "doubts": ["Some of these results are doubtful; see the notes after them."], "results": {"r²SCAN": {"specific_resistance_fOhm_m2": 1.78, "conductance_per_fOhm_m2": 0.2839, "perfect_crystal's_ballistic_conductance_per_fOhm_m2": 0.573, "percent_of_channels_reflected": 50.5, "program's_estimate_of_the_k_sum's_error_in_the_conductance_percent": 0.6}, "PBEsol": {"specific_resistance_fOhm_m2": 1.82, "conductance_per_fOhm_m2": 0.2815, "perfect_crystal's_ballistic_conductance_per_fOhm_m2": 0.576, "percent_of_channels_reflected": 51.1, "program's_estimate_of_the_k_sum's_error_in_the_conductance_percent": 0.6}, "LAK": {"specific_resistance_fOhm_m2": 1.77, "conductance_per_fOhm_m2": 0.284, "perfect_crystal's_ballistic_conductance_per_fOhm_m2": 0.571, "percent_of_channels_reflected": 50.3, "program's_estimate_of_the_k_sum's_error_in_the_conductance_percent": 0.5}}, "clean_boundary's_specific_resistance_fOhm_m2": {"r²SCAN": 1.74, "PBEsol": 1.71, "LAK": 1.78}, "added_resistance_fOhm_m2": {"r²SCAN": 0.04, "PBEsol": 0.1, "LAK": 0.0}, "added_as_percent_of_the_clean": {"r²SCAN": 2, "PBEsol": 6, "LAK": 0}, "agreement": "The change is within our margin of 3% in some of the methods.", "in_r²SCAN": {"guest's_neighbours_within_1.25_times_its_shortest_bonds_A": {"Al": [2.71, 2.71, 2.71, 2.71, 2.86, 2.86, 2.86, 2.86], "Sc": [2.9, 2.91, 3.17, 3.17]}, "widening_over_the_clean_boundary_A": -0.05, "grains'_slide_from_the_start_A": 0.01, "largest_change_in_a_distance_under_3.5_A_from_the_start_A": 0.09, "guest's_Bader_charge_e": -2.39}, "notes_on_the_results": {"doubts": ["The methods differ by more than twofold on what the guest adds, so its size is unsettled.", "In r²SCAN and PBEsol and LAK this cell or the clean one lacks the second, refined self-consistent run, so their difference is less sure."]}}], "the_boundary": {"about": "In r²SCAN, for the clean boundary in the periodic bicrystal. A bond joins unlike atoms within 3.61 Å. An atom is disturbed if its neighbours lie, as a root mean square, over a tenth of the shortest bond from their places in either grain.", "lattice_constants_A": [4.087, 4.087, 4.087], "energy_J_m2": 0.538, "excess_volume_A3_per_A2": 0.29, "repeat's_area_A2": 55.4, "the_boundary's_plane_is": "a mirror", "disturbed_atoms_per_nm2": 21.7, "net_bonds_missing_per_nm2": 7.2, "shortest_distances_A": {"bicrystal": {"Al–Al": 2.71, "Al–Sc": 2.82, "Sc–Sc": 2.94}, "bulk": {"Al–Al": 2.89, "Al–Sc": 2.89, "Sc–Sc": 4.09}}}, "structure_at_1.81_guests_per_nm2": {"guest's_place_among_the_atoms_between_counted_from_0": 31, "repeat_in_the_plane_A": [[5.7793, 0.0, 0.0], [2.8897, 9.584, 0.0]], "lower_crystal": {"fills_the_heights_below_A": 4.458, "vectors_A": [[5.7793, 0.0, 0.0], [2.8897, 9.584, 0.0], [2.8897, 2.6138, 1.2322]], "atoms_A": [["Sc", 4.336, 5.673, 5.074], ["Al", 2.891, 6.108, 7.539], ["Al", 5.781, 6.108, 7.539], ["Al", 4.336, 8.286, 6.307]]}, "atoms_between_A": [["Al", 2.889, 0.877, 5.079], ["Al", 5.782, 0.877, 5.079], ["Al", 7.225, 5.665, 5.085], ["Sc", 4.336, 5.665, 5.075], ["Al", 5.783, 3.49, 6.32], ["Al", 2.888, 3.49, 6.32], ["Al", 4.336, 8.276, 6.314], ["Sc", 7.225, 8.276, 6.308], ["Al", 4.336, 1.308, 7.541], ["Al", 5.778, 6.089, 7.548], ["Al", 2.893, 6.089, 7.548], ["Sc", 1.446, 1.307, 7.551], ["Al", 2.884, 8.7, 8.774], ["Al", 5.787, 8.7, 8.775], ["Al", 1.446, 3.915, 8.817], ["Sc", 4.336, 3.922, 8.813], ["Sc", 7.225, 6.516, 9.998], ["Al", 4.335, 6.529, 10.018], ["Al", 5.777, 1.733, 10.013], ["Al", 2.893, 1.733, 10.013], ["Sc", 4.335, 9.145, 11.195], ["Al", 7.225, 9.07, 11.308], ["Al", 5.725, 4.408, 11.386], ["Al", 2.945, 4.408, 11.387], ["Sc", 4.336, 2.156, 12.406], ["Al", 1.446, 2.126, 12.446], ["Al", 5.715, 6.915, 12.491], ["Al", 2.955, 6.915, 12.491], ["Al", 2.929, 9.518, 13.815], ["Al", 5.74, 9.518, 13.815], ["Sc", 1.445, 4.701, 13.815], ["Ru", 4.335, 4.997, 13.815], ["Al", 5.714, 6.915, 15.14], ["Al", 2.954, 6.915, 15.14], ["Al", 1.443, 2.126, 15.185], ["Sc", 4.333, 2.157, 15.224], ["Al", 5.724, 4.408, 16.244], ["Al", 2.944, 4.408, 16.245], ["Al", 7.223, 9.07, 16.323], ["Sc", 4.334, 9.145, 16.436], ["Al", 5.775, 1.733, 17.617], ["Al", 2.892, 1.733, 17.617], ["Al", 4.334, 6.529, 17.613], ["Sc", 7.223, 6.516, 17.633], ["Sc", 4.333, 3.922, 18.817], ["Al", 1.444, 3.915, 18.814], ["Al", 2.882, 8.7, 18.856], ["Al", 5.785, 8.7, 18.856], ["Sc", 1.444, 1.307, 20.079], ["Al", 5.776, 6.089, 20.083], ["Al", 2.891, 6.089, 20.083], ["Al", 4.333, 1.308, 20.089], ["Al", 5.781, 3.49, 21.311], ["Al", 2.886, 3.49, 21.311], ["Al", 4.333, 8.275, 21.317], ["Sc", 7.223, 8.276, 21.323], ["Al", 2.886, 0.877, 22.552], ["Al", 5.78, 0.877, 22.552], ["Al", 7.223, 5.665, 22.546], ["Sc", 4.333, 5.665, 22.555]], "upper_crystal": {"fills_the_heights_above_A": 23.172, "vectors_A": [[-5.7793, 0.0, 0.0], [-2.8897, -9.584, 0.0], [-2.8897, -2.6138, 1.2322]], "atoms_A": [["Sc", 4.333, 3.93, 18.86], ["Al", 5.778, 3.494, 21.324], ["Al", 2.888, 3.494, 21.324], ["Al", 4.333, 1.316, 20.092]]}}, "notes_on_the_results": {"doubts": ["In r²SCAN the guest hardly binds to this boundary, if at all, so it wouldn't gather there. Its site lies 0.0 Å from the plane."]}, "run_times": ["r²SCAN relaxation between two leads, in our DFT code (108 atoms): 16 s on one H200.", "r²SCAN relaxation of a bicrystal and its third vector, in our DFT code, 4 runs (88 to 176 atoms): 26 to 81 s each on 32 vCPUs (AMD EPYC, AMD EPYC 9755).", "r²SCAN relaxation between two leads, in our DFT code, 2 runs (108 to 216 atoms): 132 to 471 s each on 32 vCPUs (Intel Xeon).", "r²SCAN transmission in our DFT code (312 atoms): 354 s on one H100.", "PBEsol transmission in our DFT code (312 atoms): 255 s on one H100.", "LAK transmission in our DFT code (312 atoms): 516 s on one H100.", "r²SCAN transmission in our DFT code, 2 runs (156 atoms): 808 to 2,440 s each on 32 vCPUs (AMD EPYC).", "PBEsol transmission in our DFT code, 2 runs (156 atoms): 564 to 1,320 s each on 32 vCPUs (AMD EPYC).", "LAK transmission in our DFT code, 2 runs (156 atoms): 2,196 to 2,618 s each on 32 vCPUs (AMD EPYC, AMD EPYC 9755)."]}